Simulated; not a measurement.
{"what": "the O 1s and In 3d XPS lines at a defect", "defect": "a vacancy of Zn", "passivant": "H", "place": "2.2 Å into the amorphous InGaZn₄O₇ from interface 1, amorphous InGaZn₄O₇ under amorphous HfO₂", "stack": "amorphous HfO₂ on amorphous InGaZn₄O₇", "model": "The clean cell has 263 atoms and is 11.0 × 11.0 Å in the plane. It repeats 14 Å of amorphous InGaZn₄O₇ and 12 Å of amorphous HfO₂, with no vacuum. The periodic stack has 14 Å of amorphous InGaZn₄O₇ and 12 Å of amorphous HfO₂, with two abrupt interfaces and no hydrogen. Both glasses were melted and quenched together, with walls to keep their cations from mixing, on the learned potential NEP89, and then annealed on the learned potential PET-MAD, while a restraint kept the layers from polarising along the normal. This one was chosen from 10 that r²SCAN relaxed, by their energies, gaps, built-in fields and odd coordinations. r²SCAN aged it by keeping whichever of 560 local disturbances lowered it, and relaxed its atoms and its period at a fixed area. It is one model of many possible local structures.", "method": "XPS binding energies by ΔSCF in VASP 6.6.1, with plane waves to 420 eV and PAW potentials, in the screened hybrid HSE06, the meta-GGA r²SCAN and the GGA PBEsol, each self-consistent. A binding energy is the total energy with one core electron taken from one atom, less the ground state's, with the atoms held. The valence electrons relax about the hole. The hole is spherical and has no spin, and the other core electrons are frozen, so there are no multiplets, spin–orbit splittings, satellites or widths. The structures were relaxed beforehand in our DFT code's HSE06. The runs have the one k-point (¼, ¼, ¼). The electron leaves the cell, and the hole's periodic images are removed by this study's own solution of Komsa and Pasquarello's model, with the layers' calculated optical permittivities. That leaves a lone hole at its nearest interface, with the thick layer on each side going on for ever, and with any layer of under 8.5 Å between them as it is. No layer has free carriers. The defect has the lowest form that a search found near its site, from starts that were built by rule or proposed by learned potentials. It's named as it was built, and its bonds show what it became. Only a few of the added and near atoms have a hole. Most near ones were picked for a bond to an added atom or for the largest change of their potential in our DFT code, so they aren't typical. Each charge has the spin that a search for lower electronic states found in our DFT code, and keeps it with the hole. Of the charges that stayed at the defect, those given are up to three that HSE06 has lowest as the Fermi level crosses the upper half of the gap of amorphous InGaZn₄O₇, with the one at its top, and the neutral one of a bare O vacancy. None under −4 was tried, and those over +4 only for some impurities and added protons. The defect's own images are removed by that model too, with static permittivities, and its cell is lined up with the clean stack at the far atoms. The PAW files are Ga_d, H, Hf_sv_GW, In_d, O and Zn. VASP's warning from BRMIX comes once, as a charged cell's run starts from neutral atoms' densities, and is harmless there. Where mixing didn't settle, a run went on by direct minimisation, and any error from FEXCP is that first try's.", "known_errors": "Against measurements, this study's HSE06 values (r²SCAN's at metals) were off on average by 0.32 eV (28.4%) in 55 shifts of atoms at interfaces or defects (with the right sign in 50 of the 51 of 0.3 eV or more), 0.33 eV (12.1%) in 16 shifts between layers (with the right sign in 16 of the 16 of 0.3 eV or more) and 0.42 eV (42% of a typical shift of 1 eV) in 38 lines counted from another element's or from a metal's Fermi level. Our marks are 25% with nine right signs in ten for each of the first two groups, and 0.5 eV for the third. By those, the first misses. Without GeO₂'s values, whose miss led us to change Ge's PAW file, the first group was 0.29 eV (26.6%) off, and the first misses. 49 more measured values have no calculated one. A measured peak's assignment to a bonding is itself often inferred, and some were measured on another shell, as Ga's and Ge's 3d. Of the shifts in the first two groups, O's 12 were 0.50 eV (32.1%) off; In's 2 were 0.20 eV (41%) off, too small. As a test of the frozen core, HSE06's shifts between gas molecules were set against all-electron ΔSCF in PySCF: O 1s was, on average over 15 shifts, 0.02 eV (1%) off; In 3d was, in one shift, within 0.01 eV (1%). In r²SCAN, a cell of twice the area moved six shifts in three clean stacks by up to 0.04 eV (4% of a shift of 1 eV), and a 4 × 4 mesh of k-points by up to 0.01. A shift between two layers includes this model's interface dipole. Its error can only be judged from the band offsets, which have the functional's own error too. Over this study's defects the size checks average 0.02, 0.03 and 0.07 eV at charges 0, ±1 and ±2 (about 9, 3 and 6% of the initial-state changes), though far-reaching forms have none. At ±3 and ±4, where few have one, the correction for the defect's images averages 0.4 eV (25%). No higher charge has one, so those are the least sure. ", "notes": ["With the defect in charge +2, the passivant has left the defect's own atoms, and bonds to O92; a neighbouring O has moved into the vacant site; O122 lies 1.4 Å from its own site in the clean stack; O122 has moved onto the site of Zn28; 19 bonds beyond the defect's own atoms have formed or broken, so the changes include a rearrangement of the stack.", "With the defect in charge −1, the passivant has left the defect's own atoms, and bonds to O241; 23 bonds beyond the defect's own atoms have formed or broken, so the changes include a rearrangement of the stack.", "An unpaired electron splits the lines of the atoms that it lies on, and the values are of the mean.", "No value is given where the far atoms' levels don't move as a lone hole would move them, so that its images can't be removed. That is so in PBEsol for O241 in charge +2.", "No value is given where it wasn't run, as r²SCAN's hole had drawn electrons into an empty level. That is so in HSE06 for O122 in charge +2.", "No value is given where the hole pulls an empty level under the filled ones, and draws electrons into it, which sudden photoemission need not do. That is so in r²SCAN and PBEsol for O122 in charge +2."], "conventions": "A shift is positive where the binding energy is higher, and counts from a layer's mean line in the clean stack: O 1s and In 3d from that of the amorphous InGaZn₄O₇ and O 1s from that of the amorphous HfO₂. A mean line is that of the layer's regular inner atoms, with their mean initial state and the mean screening of up to three of them. A shift's initial-state part is that of the core's Kohn–Sham level in the ground state, and its final-state part is the rest, which comes from how the hole is screened. Where both layers have an element, each atom's shift counts from the layer in which it lies. No shift between the two layers is given, since this model's interface dipole is probably far from a real stack's. Each binding energy is calculated as a difference from the same line in a gas, and put on an absolute scale by the measured O 1s at 539.9 eV in H₂O (as given in Huang, J. Chem. Theory Comput., 20, 7990, 2024). A shift uses no measured value. The valence edge of amorphous InGaZn₄O₇ is its bulk's, at the layer's middle in the clean stack, in each functional's own bands, and a crystal's includes spin–orbit coupling. Its distance from this cell's last filled level is our DFT code's, with r²SCAN's for PBEsol. A measurement from the Fermi level is higher by that level's height over the edge. An IAO charge is an atom's charge in our DFT code's intrinsic atomic orbitals, in HSE06, without the hole. Atoms keep their numbers in the clean stack. A depth counts from the plane that divides two layers, which an interface's own atoms can lie on either side of. Interface 1 is amorphous InGaZn₄O₇ under amorphous HfO₂. Interface 2 is amorphous InGaZn₄O₇ over amorphous HfO₂. Added atoms follow the last. A change is an atom's binding energy with the defect, less its own in the clean stack. Places in Å count from the defect's centre, with z across the layers. In the model of the images the defect is three Gaussian charges of either sign, at that centre and 4 Å above and below it, which add up to its own and are fitted to the far atoms' levels.", "mean_lines_of_the_clean_stack": [{"line": "In 3d", "layer": "amorphous InGaZn₄O₇", "inner_atoms": 8, "of_which_a_hole_counts_in_the_mean": 3, "shift_eV": "the zero", "In 3d binding energy from the valence edge of amorphous InGaZn₄O₇, less that of gaseous InCl₃ from the vacuum, eV": {"HSE06": -11.06, "r²SCAN": -10.29, "PBEsol": -10.1}, "standard_deviation_of_their_initial_state_shifts_in_PBEsol_eV": 0.2, "slope_of_the_layer's_initial_state_shifts_along_z_in_PBEsol_eV_per_nm": -0.12, "part of the line that is screening by the other layers, in the continuum model, eV": -0.01}, {"line": "O 1s", "layer": "amorphous InGaZn₄O₇", "inner_atoms": 44, "of_which_a_hole_counts_in_the_mean": 3, "shift_eV": "the zero", "O 1s binding energy from the valence edge of amorphous InGaZn₄O₇, eV": {"HSE06": 527.89, "r²SCAN": 528.72, "PBEsol": 529.04}, "standard_deviation_of_their_initial_state_shifts_in_PBEsol_eV": 0.29, "slope_of_the_layer's_initial_state_shifts_along_z_in_PBEsol_eV_per_nm": -0.12, "part of the line that is screening by the other layers, in the continuum model, eV": -0.01}, {"line": "O 1s", "layer": "amorphous HfO₂", "inner_atoms": 39, "of_which_a_hole_counts_in_the_mean": 3, "shift_eV": "the zero", "standard_deviation_of_their_initial_state_shifts_in_PBEsol_eV": 0.27, "slope_of_the_layer's_initial_state_shifts_along_z_in_PBEsol_eV_per_nm": 0.15, "part of the line that is screening by the other layers, in the continuum model, eV": 0.01}], "the_same_atoms_in_the_clean_stack": [{"atom": "O92", "place": "1.8 Å into the amorphous InGaZn₄O₇ from interface 1", "bonds_angstrom": {"Ga9": 1.844, "Zn53": 1.992, "In14": 2.133, "Zn32": 2.185}, "iao_charge": -1.02, "O 1s shift, eV": {"HSE06": -0.32, "r²SCAN": -0.31, "PBEsol": -0.27}, "parts_of_PBEsol's_shift_eV": {"initial_state": -0.39, "final_state": 0.12}}, {"atom": "O241", "place": "0.3 Å into the amorphous HfO₂ from interface 1", "bonds_angstrom": {"Zn32": 2.109, "Hf167": 2.118, "Hf169": 2.179, "Ga9": 2.257}, "iao_charge": -0.92, "O 1s shift, eV": {"HSE06": -0.14, "r²SCAN": -0.12, "PBEsol": -0.13}, "parts_of_PBEsol's_shift_eV": {"initial_state": 0.09, "final_state": -0.22}}, {"atom": "O122", "place": "2.3 Å into the amorphous InGaZn₄O₇ from interface 1", "bonds_angstrom": {"Ga9": 1.855, "Zn28": 1.959, "In20": 2.175}, "bond_angles_degrees": [103, 111, 135], "iao_charge": -1.01, "O 1s shift, eV": {"HSE06": 0.04, "r²SCAN": 0.04, "PBEsol": 0.04}, "parts_of_PBEsol's_shift_eV": {"initial_state": -0.02, "final_state": 0.06}}, {"atom": "In20", "place": "3.9 Å into the amorphous InGaZn₄O₇ from interface 1", "bonds_angstrom": {"O68": 2.111, "O124": 2.114, "O122": 2.175, "O261": 2.177, "O138": 2.177}, "iao_charge": 1.06, "In 3d shift, eV": {"HSE06": 0.09, "r²SCAN": 0.07, "PBEsol": 0.07}, "parts_of_PBEsol's_shift_eV": {"initial_state": 0.07, "final_state": 0.0}}], "with_the_defect": [{"charge": "+2", "net_spin_moment_mu_B": 1, "hirshfeld_spins_in_dft's_HSE06": {"O122": 0.49, "O129": 0.42}, "Fermi levels at which our DFT code's HSE06 has it lowest of the charges that stayed at the defect, in eV over the valence edge of amorphous InGaZn₄O₇ where that layer comes nearest, in a gap of 2.47 eV": [1.06, 1.32], "place": "2.5 Å into the amorphous InGaZn₄O₇ from interface 1", "new_bonds_angstrom": {"Ga4–O86": 2.25, "In20–O83": 2.33, "In21–O137": 2.04, "Zn24–O230": 2.09, "Zn33–O111": 2.12, "Zn53–O190": 2.11, "Zn59–O100": 2.23, "O77–Hf182": 2.81, "O80–Hf167": 2.19, "O92–H264": 0.98, "O122–O129": 1.29, "O131–Hf175": 2.34}, "broken_bonds_angstrom": {"In15–O83": 4.25, "In15–O111": 3.73, "In20–O122": 3.38, "In21–O123": 3.51, "In21–O240": 4.14, "Zn24–O129": 2.69, "Zn32–O92": 3.23, "Zn36–O190": 3.23, "Zn37–O220": 2.42, "Zn40–O138": 3.25, "O80–Hf159": 3.05, "O131–Hf162": 2.97, "Hf182–O192": 3.23}, "atoms_with_a_hole": [{"atom": "O92", "which": "bonded to the added H", "place": "2.3 Å into the amorphous InGaZn₄O₇ from interface 1", "bonds_angstrom": {"H264": 0.979, "Ga9": 1.867, "Zn53": 2.22, "In14": 2.3}, "iao_charge": -0.81, "O 1s shift, eV": {"HSE06": 1.63, "r²SCAN": 1.59, "PBEsol": 1.39}, "parts_of_PBEsol's_shift_eV": {"initial_state": 0.57, "final_state": 0.82}, "change_eV": {"HSE06": 1.95, "r²SCAN": 1.9, "PBEsol": 1.67}, "parts_of_PBEsol's_change_eV": {"initial_state": 0.97, "final_state": 0.7}}, {"atom": "O241", "which": "2.8 Å from the defect's centre", "place": "0.3 Å into the amorphous HfO₂ from interface 1", "bonds_angstrom": {"Ga9": 1.949, "Zn32": 2.086, "Hf167": 2.242, "Hf169": 2.271}, "iao_charge": -0.93, "O 1s shift, eV": {"HSE06": 0.76, "r²SCAN": 0.7}, "change_eV": {"HSE06": 0.9, "r²SCAN": 0.83}}, {"atom": "O122", "which": "1.9 Å from the defect's centre", "place": "1.8 Å into the amorphous InGaZn₄O₇ from interface 1", "bonds_angstrom": {"O129": 1.293, "Ga9": 2.128}, "bond_angles_degrees": [122], "iao_charge": -0.17}, {"atom": "In20", "which": "3.8 Å from the defect's centre", "place": "4.1 Å into the amorphous InGaZn₄O₇ from interface 1", "bonds_angstrom": {"O138": 2.089, "O261": 2.103, "O68": 2.111, "O124": 2.111, "O83": 2.331}, "iao_charge": 1.11, "In 3d shift, eV": {"HSE06": 0.15, "r²SCAN": 0.12, "PBEsol": 0.12}, "parts_of_PBEsol's_shift_eV": {"initial_state": 0.13, "final_state": -0.01}, "change_eV": {"HSE06": 0.06, "r²SCAN": 0.05, "PBEsol": 0.06}, "parts_of_PBEsol's_change_eV": {"initial_state": 0.06, "final_state": 0.0}}], "near_atoms_angstrom": {"O92": [1.1, 0.83, 0.21], "Ga9": [0.71, -0.85, 0.92], "O122": [-1.4, -1.04, 0.72], "O83": [0.6, -1.67, -0.81], "H264": [1.95, 0.72, -0.26], "Zn59": [0.07, -0.4, -2.25], "In14": [-0.46, 2.43, -0.32], "O137": [-2.14, 1.45, 0.38], "O132": [0.16, 1.58, -2.28], "O241": [0.41, -0.36, 2.79], "O129": [-2.18, -1.16, 1.74], "In21": [-3.11, 0.21, -0.92], "Zn53": [2.28, 2.4, 1.23], "In20": [-0.75, -3.37, -1.65], "O240": [3.8, 0.54, -0.32], "Zn64": [1.71, 2.74, -2.33], "O111": [2.3, 3.28, -0.56], "O217": [3.15, 1.01, 2.4], "Zn34": [4.04, -1.13, 0.65], "O230": [-3.98, -1.57, -0.49], "In15": [3.94, 0.45, -2.35]}, "PBEsol's initial-state changes of the near atoms' lines, with no hole, eV": {"O92 1s": 0.97, "Ga9 2p": 0.68, "O122 1s": 3.0, "O83 1s": 0.39, "Zn59 2p": 0.16, "In14 3d": 0.15, "O137 1s": 0.13, "O132 1s": -0.02, "O129 1s": 3.13, "In21 3d": 0.45, "Zn53 2p": -0.03, "O240 1s": 0.6, "Zn64 2p": -0.07, "O111 1s": -0.15, "O217 1s": 0.28, "Zn34 2p": 0.41, "O230 1s": 0.4, "In15 3d": 0.52}}, {"charge": "−1", "net_spin_moment_mu_B": 0, "Fermi levels at which our DFT code's HSE06 has it lowest of the charges that stayed at the defect, in eV over the valence edge of amorphous InGaZn₄O₇ where that layer comes nearest, in a gap of 2.47 eV": [1.33, 2.47], "place": "1.4 Å into the amorphous InGaZn₄O₇ from interface 1", "new_bonds_angstrom": {"Ga3–O67": 2.12, "Ga7–O240": 1.99, "In20–O230": 2.12, "In21–O122": 2.27, "In21–O129": 2.2, "In21–O137": 2.09, "Zn24–O230": 2.25, "Zn31–O104": 2.1, "Zn34–O83": 1.98, "Zn50–O137": 2.28, "Zn59–O100": 2.3, "Zn59–O122": 2.02, "Zn62–O98": 2.07, "O77–Hf182": 2.3, "O82–Hf152": 2.77, "Hf158–O210": 2.34, "Hf168–O210": 2.41, "O241–H264": 1.01}, "broken_bonds_angstrom": {"Ga9–O241": 3.0, "In15–O240": 3.52, "In21–O98": 4.12, "In21–O123": 4.65, "Zn32–O92": 3.13, "Zn34–O91": 3.24, "Zn37–O210": 3.16, "Zn50–O104": 3.61, "Zn59–O83": 3.32, "Hf150–O196": 3.02, "Hf161–O251": 2.85, "Hf168–O218": 3.21, "Hf182–O192": 3.32}, "atoms_with_a_hole": [{"atom": "O92", "which": "2.0 Å from the defect's centre", "place": "1.9 Å into the amorphous InGaZn₄O₇ from interface 1", "bonds_angstrom": {"Ga9": 1.84, "Zn53": 1.986, "In14": 2.147}, "bond_angles_degrees": [103, 107, 139], "iao_charge": -0.94, "O 1s shift, eV": {"HSE06": -0.09, "r²SCAN": -0.08, "PBEsol": -0.05}, "parts_of_PBEsol's_shift_eV": {"initial_state": -0.34, "final_state": 0.29}, "change_eV": {"HSE06": 0.23, "r²SCAN": 0.24, "PBEsol": 0.22}, "parts_of_PBEsol's_change_eV": {"initial_state": 0.05, "final_state": 0.17}}, {"atom": "O241", "which": "bonded to the added H", "place": "0.4 Å into the amorphous HfO₂ from interface 1", "bonds_angstrom": {"H264": 1.012, "Zn32": 1.994, "Hf167": 2.126, "Hf169": 2.66}, "iao_charge": -0.92, "O 1s shift, eV": {"HSE06": 1.23, "r²SCAN": 1.25, "PBEsol": 1.09}, "parts_of_PBEsol's_shift_eV": {"initial_state": 0.67, "final_state": 0.42}, "change_eV": {"HSE06": 1.37, "r²SCAN": 1.37, "PBEsol": 1.23}, "parts_of_PBEsol's_change_eV": {"initial_state": 0.58, "final_state": 0.65}}, {"atom": "O122", "which": "2.3 Å from the defect's centre", "place": "3.2 Å into the amorphous InGaZn₄O₇ from interface 1", "bonds_angstrom": {"Ga9": 1.848, "Zn59": 2.025, "In20": 2.247, "In21": 2.267}, "iao_charge": -0.93, "O 1s shift, eV": {"HSE06": 0.11, "r²SCAN": 0.1, "PBEsol": 0.08}, "parts_of_PBEsol's_shift_eV": {"initial_state": -0.06, "final_state": 0.14}, "change_eV": {"HSE06": 0.07, "r²SCAN": 0.06, "PBEsol": 0.04}, "parts_of_PBEsol's_change_eV": {"initial_state": -0.04, "final_state": 0.08}}, {"atom": "In20", "which": "4.1 Å from the defect's centre", "place": "4.1 Å into the amorphous InGaZn₄O₇ from interface 1", "bonds_angstrom": {"O230": 2.117, "O138": 2.158, "O124": 2.159, "O68": 2.186, "O261": 2.206, "O122": 2.247}, "iao_charge": 1.08, "In 3d shift, eV": {"HSE06": -0.54, "r²SCAN": -0.51, "PBEsol": -0.46}, "parts_of_PBEsol's_shift_eV": {"initial_state": -0.52, "final_state": 0.06}, "change_eV": {"HSE06": -0.62, "r²SCAN": -0.58, "PBEsol": -0.53}, "parts_of_PBEsol's_change_eV": {"initial_state": -0.59, "final_state": 0.06}}], "near_atoms_angstrom": {"H264": [1.12, 0.63, 0.83], "O92": [1.55, 1.11, -0.51], "O129": [-1.67, -1.08, 0.4], "O241": [0.92, 0.36, 1.78], "In21": [-1.4, -0.33, -1.65], "O122": [0.72, -1.14, -1.8], "Ga9": [2.16, -0.61, -0.78], "O137": [-1.65, 1.59, -0.87], "Hf167": [-0.88, -0.6, 2.36], "O91": [2.48, -1.68, 0.7], "Zn32": [0.47, 2.26, 2.2], "O190": [0.67, 3.43, 0.57], "Zn26": [-3.51, -0.5, 0.95], "Zn24": [-2.16, -2.97, -0.24], "O230": [-1.85, -2.19, -2.33], "Zn53": [3.14, 2.21, -0.07], "In20": [0.04, -3.07, -2.73], "O217": [3.85, 0.9, 1.22], "Hf169": [3.25, -0.69, 2.53], "O240": [-3.9, -0.69, -1.55]}, "PBEsol's initial-state changes of the near atoms' lines, with no hole, eV": {"O92 1s": 0.05, "O129 1s": 0.03, "O241 1s": 0.58, "In21 3d": -0.13, "O122 1s": -0.04, "Ga9 2p": 0.4, "O137 1s": 0.11, "Hf167 4f": 0.22, "O91 1s": 0.08, "Zn32 2p": 0.44, "O190 1s": 0.36, "Zn26 2p": -0.09, "Zn24 2p": -0.12, "O230 1s": -0.76, "Zn53 2p": -0.03, "O217 1s": 0.19, "Hf169 4f": 0.2, "O240 1s": 0.01}}], "agreement_of_the_functionals_on_the_changes": {"margin": 0.1, "all methods": {"on_each_atom's_sign": {"agree": 5, "disagree": 0, "too_close_to_tell": 2}, "on_each_pair's_order": {"agree": 20, "disagree": 0, "too_close_to_tell": 1}}, "r²SCAN against HSE06": {"on_each_atom's_sign": {"agree": 5, "disagree": 0, "too_close_to_tell": 2}, "on_each_pair's_order": {"agree": 20, "disagree": 0, "too_close_to_tell": 1}, "mean_difference": -0.0129, "mean_absolute_difference_as_percent_of_the_mean_size": 3.7, "mean_absolute_difference_in_changes_between_atoms_as_percent_of_their_mean_size": 4.1}, "PBEsol against HSE06": {"on_each_atom's_sign": {"agree": 4, "disagree": 0, "too_close_to_tell": 2}, "on_each_pair's_order": {"agree": 14, "disagree": 0, "too_close_to_tell": 1}, "mean_difference": -0.0617, "mean_absolute_difference_as_percent_of_the_mean_size": 12.8, "mean_absolute_difference_in_changes_between_atoms_as_percent_of_their_mean_size": 13.5}}, "median minutes for one hole on 32 CPUs, with each functional starting from the last one's orbitals": {"PBEsol": 8.2, "r²SCAN": 8.3, "HSE06": 79.9}, "run_times": ["single points of the ground state in VASP, in PBEsol, then r²SCAN, then HSE06, 3 runs (263 atoms): 6,777 to 13,191 s each on 32 vCPUs (AMD EPYC, Intel Xeon).", "single points with a core hole in VASP, in PBEsol, then r²SCAN, then HSE06, 20 runs (263 atoms): 3,992 to 16,490 s each on 32 vCPUs (AMD EPYC, Intel Xeon).", "single points with a core hole in VASP, in PBEsol, then r²SCAN (263 atoms): 6,438 s on 32 vCPUs (AMD EPYC)."]}